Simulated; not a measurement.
{"formula": "NbF5", "space_group": "Pnma", "property": "spin–orbit splittings at the band edges", "method": {"name": "r²SCAN with spin–orbit coupling", "program": "dft", "known_error": "In our tests on 11 semiconductors with no atom heavier than tellurium, r²SCAN's split-off energies were typically 5% under the measured ones (in Carrier and Wei, arXiv:cond-mat/0403409), while its gaps are usually too narrow, and its spin splittings have had only one test against measurement (Sakano et al., arXiv:1205.3005)."}, "notes": ["The bands, and so the gap, were made self-consistent with spin–orbit coupling, with no atom moved.", "The crystal has an inversion, which with time reversal keeps every level twofold, so no band's spins are split.", "The remaining notes are on the crystal's structure and ground state.", "The gap of a halide in r²SCAN+rVV10 is typically 25 to 35% too narrow, by our tests."], "structure": {"cell": {"a": 5.345, "b": 8.64, "c": 8.018}, "sites": [["Nb", "4c", 0.2335, 0.25, 0.0594], ["F", "4c", 0.048, 0.25, 0.5303], ["F", "4c", 0.0547, 0.25, 0.8659], ["F", "4c", 0.4247, 0.25, 0.2905], ["F", "8d", 0.2247, 0.0384, 0.1034]], "relaxed_in": "r²SCAN+rVV10", "starting_structure": "a guess, made by putting other elements into another crystal's structure, and relaxing or resizing it with learned potentials"}, "values": {"r²SCAN_gap_without_the_coupling_eV": 5.65, "r²SCAN_gap_with_the_coupling_eV": 5.64, "valence_top_at": "Γ", "conduction_bottom_at": "Γ", "valence_spin_splitting_meV": 0, "valence_spin_splitting_coefficient_α_eV_Å": 0, "conduction_spin_splitting_meV": 0, "conduction_spin_splitting_coefficient_α_eV_Å": 0}, "ground_state": {"method": "r²SCAN+rVV10", "program": "dft", "energy_above_hull_meV_per_atom": 25, "magnetic_order": "none"}, "notes_on_the_results": {"notes": ["Without the coupling, neither edge is a threefold level that lies clear of the other bands, so no split-off energy is given.", "The remaining notes are on the crystal's structure and ground state.", "The crystal lies 25 meV per atom above another structure of this formula, one from the Materials Project in space group C2/m."]}, "run_times": {"this_property": ["r²SCAN single point (24 atoms, 24 k-points): 11 s on 4 vCPUs (AMD EPYC).", "r²SCAN single point (24 atoms, 120 k-points): 10 s on 16 vCPUs (AMD EPYC).", "r²SCAN single point with band energies (24 atoms, 24 k-points, bands at 54 k-points): 11 s on 16 vCPUs (AMD EPYC).", "r²SCAN single point with band energies (24 atoms, 24 k-points, bands at 4 k-points): 11 s on 4 vCPUs (AMD EPYC).", "r²SCAN+SOC single point with band energies (24 atoms, 24 k-points, with a search for the band edges over many further k-points): 14 s on 16 vCPUs (AMD EPYC).", "Together these used 11 vCPU-minutes."]}}